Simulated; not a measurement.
{"formula": "RbTlNiCl6", "space_group": "P312", "property": "orbital make-up of the electronic states", "method": {"name": "r²SCAN+U+rVV10 (U = 2.4 eV on Ni), with Löwdin's projections of the states", "program": "our DFT code", "known_error": "In our tests on eleven compounds of Cr to Ni, VASP's U, which acts on other orbitals than our DFT code's, gave the d states 1 to 9 points more of the valence edge, in one made the lowest empty state another band's, and moved the d states' centre up by up to 0.4 eV and the anion's p down by up to 0.6 in the five where those were compared, while another choice of orbitals often changes a share by 10 to 60% of itself."}, "notes": ["Our DFT code projects the states on free atoms' orbitals, made orthogonal by Löwdin's method, and our own script averages over energy, so counts and shares are approximate.", "A shell's centre is the mean energy of the middle 80% of its filled states, over all its element's atoms, and its marks are the means around their 10% and 90% points. Its count includes its share of the bonds, so a formally empty shell has one too.", "Energies are from the valence-band top, and states are counted down to −12 eV, or −17 for Rb 4p, Tl 6s, Tl 6p and Cl 3p. A shell may have gaps between its marks, so its centre is a mean and needn't be a level. Weight in a distant band can pull a mark far out, and the centre too.", "The U lowers the filled states of the shell that it acts on and raises the empty ones, so these figures depend on its size.", "The shares of the highest filled and the lowest empty state are means over any states that are degenerate with them. Those within 0.3 eV can differ, since a flatter band nearby can outweigh that state.", "The rest of the states lies in shells that aren't named, such as most elements' outer s, or in no orbital, as between the atoms. Most metals' empty p shells aren't projected on, so their neighbours' counts and shares take in part of that weight.", "These states are calculated without spin–orbit coupling, which would split Rb 4p and Tl 6p.", "The remaining notes are on the crystal's structure and ground state.", "In our tests on five chlorides and bromides, the gap in r²SCAN with a U was up to 1.5 eV too narrow.", "r²SCAN+U+rVV10 can choose the wrong magnetic order, or give one to a crystal that really has none."], "caution": "The crystal's structure or ground state is in some doubt; see the notes after the results.", "values": {"filled_shells": {"Rb 4p": {"electrons_per_atom": 6.0, "centre_eV": -8.53, "lower_mark_eV": -8.6, "upper_mark_eV": -8.5}, "Tl 6s": {"electrons_per_atom": 1.0, "centre_eV": -5.81, "lower_mark_eV": -12.6, "upper_mark_eV": -4.4}, "Tl 6p": {"electrons_per_atom": 1.3, "centre_eV": null, "lower_mark_eV": null, "upper_mark_eV": -1.5}, "Ni 3d": {"electrons_per_atom": 8.3, "centre_eV": -2.77, "lower_mark_eV": -4.6, "upper_mark_eV": -0.9}, "Cl 3p": {"electrons_per_atom": 5.5, "centre_eV": -1.42, "lower_mark_eV": -3.5, "upper_mark_eV": -0.3}}, "shares_within_0.3_eV_of_the_valence_band_top_percent": {"Cl 3p": 89, "Ni 3d": 9, "the rest": 2}, "shares_within_0.3_eV_of_the_conduction_band_bottom_percent": {"Cl 3p": 49, "Tl 6s": 44, "Ni 3d": 1, "the rest": 6}, "shares_of_the_highest_filled_state_percent": {"Cl 3p": 87, "Ni 3d": 12, "the rest": 1}, "shares_of_the_lowest_empty_state_percent": {"Cl 3p": 42, "Tl 6s": 40, "the rest": 17}, "other_spins_edge_below_the_valence_band_top_eV": 0.24, "other_spins_edge_above_the_conduction_band_bottom_eV": 0.04, "top_and_bottom_have_opposite_spins": false}, "structure": {"cell": {"a": 6.475, "c": 7.246}, "sites": [["Rb", "1a", 0, 0, 0], ["Tl", "1d", "1/3", "2/3", 0.5], ["Ni", "1f", "2/3", "1/3", 0.5], ["Cl", "6l", 0.3767, 0.0218, 0.3031]], "relaxed_in": "r²SCAN+U+rVV10 (U = 2.4 eV on Ni)", "starting_structure": "a calculated one from the Alexandria database"}, "ground_state": {"method": "r²SCAN+U+rVV10", "program": "our DFT code", "energy_above_hull_meV_per_atom": 27, "magnetic_order": "ferromagnetic", "kind_of_order_is_decided_in_this_method": false}, "notes_on_the_results": {"notes": ["Part of Tl 6p lies far down, among the s bands, which pull its lower mark down to −14.1 eV, and can pull its centre too, which comes out at −6.97 eV, so neither is given as a value.", "The highest energy at which Rb 4p holds most of the states is −8.43 eV, and the next band begins 2.95 eV above that.", "The remaining notes are on the crystal's structure and ground state.", "The magnetic order is undecided, since the lowest states are too close to rank with confidence.", "The gap depends on the order: in r²SCAN+U+rVV10 and on the same k-points, another state, with opposed spins and no net moment, has a gap that is 0.06 eV wider."]}, "run_times": {"this_property": ["Our DFT code, r²SCAN+U+rVV10 single point with density of states (9 atoms, 100 k-points, 800-point k-mesh for the density of states, spin-polarised): 60 s on 16 vCPUs (Intel Xeon)."]}}